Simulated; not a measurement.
{"material": "amorphous La₄₁Ti₃₂Hf₂₇ oxide", "nominal_atomic_percent": {"Hf": 9.66, "La": 14.67, "O": 64.22, "Ti": 11.45}, "how_its_cells_were_made": "The learned potential PET-MAD-S 1.6 cooled 6 melts of about 100 atoms (starting temperature 4000 to 4400 K) at 89 to 98 K/ps, with its pressure corrected to DFT's, to 45% of their starting temperature, and then to 300 K in a few ps. VASP, in r²SCAN+rVV10 without spin, then relaxed each glass's atoms and volume at 0 K. Springs kept the hot anions from pairing. So fast a quench leaves more disorder than a real glass has, and the composition may really crystallise or unmix.", "cells": 6, "density": {"method": "The volume that VASP's r²SCAN+rVV10 gave after the learned potential's quench.", "known_error": "It was 4% from the measured density (root mean square) in 45 oxide glasses and dense films.", "g_per_cm3": 6.38}, "thermal_conductivity": {"method": "Calculated by the harmonic theory of Allen and Feldman, in r²SCAN+rVV10 without spin, by our plane-wave PAW DFT code. That relaxed each cell's atoms again at its volume, to 0.003 eV/Å, and found its force constants by perturbation theory, at 500 eV and Γ. They were interpolated to 4×4×4 wavevectors, with the long-ranged forces of the Born charges. A mode's diffusivity sums its couplings to the others by the heat flux, and we gave that sum's delta function a Gaussian's standard deviation of 0.98 to 1.1 meV, which is four spacings of the lower half of the modes. The modes have Bose–Einstein statistics, and the structure is frozen at every temperature. Anharmonicity, the long free paths of sound waves, any electrons' heat and a film's interfaces are left out.", "known_error": "It usually reads low, and it failed its check on films. For about 55 bulk oxide glasses at room temperature, it gave a median 0.8 of the measured value, and 0.65 to 1.1 for eight in ten. About a quarter of those were measured as diffusivities, which we multiplied by our own heat capacities. For 19 oxide and nitride films the median was 0.8 too, but that range was 0.5 to 1.6, and it predicted the changes between one laboratory's films no better than assuming none. In–Zn and In–Ga–Zn oxides read 0.45 to 0.75, and no oxide of Hf or Zr could be checked. Other temperatures are nearly unchecked, and the cold values can be much lower still, as Si₃N₄'s was at 100 K.", "numerical_tests": "In tests on three to fourteen oxide cells each, other k-points, a higher cutoff or HSE06 moved the value at 300 K by under 2%. Twice the atoms moved Al₂O₃'s by 2%, and SiO₂'s by −1 ± 8%. VASP's force constants, with our own sum, agreed within 3% in two cells.", "cautions": ["Some of these results are doubtful; see the notes after them."], "at_300_k_w_per_m_k": 0.773, "its_standard_error_over_the_cells": 0.02, "by_cell_at_300_k_w_per_m_k": {"1": 0.8, "2": 0.713, "3": 0.767, "4": 0.826, "5": 0.764, "6": 0.77}, "thermal_diffusivity_at_300_k_mm2_per_s": 0.334, "by_temperature_w_per_m_k": {"100 K": 0.393, "150 K": 0.537, "200 K": 0.643, "250 K": 0.719, "300 K": 0.773, "400 K": 0.841, "500 K": 0.878, "600 K": 0.9}, "notes_on_the_results": {"cautions": ["In cell 5, some interpolated modes away from Γ are imaginary, and are left out."]}}, "minimum_thermal_conductivity": {"method": "Cahill and Pohl's formula, for comparison, with the speeds of sound from Voigt's averages of VASP's r²SCAN+rVV10 elastic constants. For those a learned potential proposed how the ions follow a strain.", "known_error": "For about 75 oxides and nitrides, the value at 300 K was a median 1.0 times the measured one, and 0.7 to 1.6 for eight in ten. Such cells' Young's moduli average about a fifth under the measured ones, so the speeds are probably a tenth low.", "longitudinal_and_transverse_speeds_km_per_s": [4.81, 2.43], "at_300_k_w_per_m_k": 0.84, "at_high_temperature_w_per_m_k": 0.93}, "thermodynamics": {"method": "Our harmonic sums over the same r²SCAN+rVV10 modes of our DFT code, at constant volume.", "known_error": "They weren't checked against measurements. They leave out anharmonicity, expansion, the glass transition and the configurational entropy.", "heat_capacity_j_per_g_k": {"100 K": 0.161, "150 K": 0.236, "200 K": 0.293, "250 K": 0.334, "300 K": 0.364, "400 K": 0.401, "500 K": 0.422, "600 K": 0.434}, "vibrational_entropy_at_300_k_j_per_k_and_mole_of_atoms": 21.7, "zero_point_energy_mev_per_atom": 63.5}, "vibrations": {"method": "Our sums over the same harmonic r²SCAN+rVV10 modes and Allen–Feldman diffusivities of our DFT code, with the cells pooled. A participation ratio is 1 where all atoms share a mode's energy equally.", "known_error": "They weren't checked against measurements. In four cells of various glasses, VASP's wavenumbers agreed within about 5 cm⁻¹ (root mean square). So small a cell describes the lowest band poorly, and overstates a localised mode's participation ratio.", "columns": ["per cent of the modes", "their mean diffusivity in mm²/s", "per cent of the conductivity at 300 K", "their mean participation ratio at Γ", "per cent of the infrared intensity at Γ, by the Born charges of every cell"], "by_wavenumber_per_cm": {"0 to 50": [2.4, 0.783, 7.1, 0.2, 0.2], "50 to 100": [9.1, 0.468, 16.3, 0.22, 1.3], "100 to 150": [10.4, 0.367, 14.3, 0.27, 3.0], "150 to 200": [9.4, 0.299, 10.2, 0.38, 6.1], "200 to 250": [8.8, 0.266, 8.1, 0.42, 7.8], "250 to 300": [8.3, 0.27, 7.4, 0.4, 8.6], "300 to 350": [7.8, 0.287, 7.0, 0.37, 11.9], "350 to 400": [7.6, 0.314, 7.0, 0.36, 10.3], "400 to 450": [6.7, 0.303, 5.6, 0.34, 10.6], "450 to 500": [6.2, 0.286, 4.5, 0.3, 8.3], "500 to 550": [5.3, 0.301, 3.7, 0.28, 8.5], "550 to 600": [4.6, 0.298, 2.9, 0.25, 6.5], "600 to 650": [3.5, 0.323, 2.2, 0.27, 6.3], "650 to 700": [2.9, 0.3, 1.5, 0.23, 4.3], "700 to 750": [3.1, 0.278, 1.3, 0.21, 3.1], "750 to 800": [2.2, 0.184, 0.6, 0.14, 1.7], "800 to 850": [1.5, 0.113, 0.2, 0.07, 1.3], "850 to 900": [0.2, 0.073, 0.0, 0.03, 0.2], "900 to 950": [0.1, 0.073, 0.0, 0.02, 0.2]}}, "dielectric_response": {"method": "Perturbation theory in r²SCAN+rVV10 by our DFT code, on a shifted 2×2×2 mesh, with the ions' part from the harmonic modes at Γ. One soft mode can dominate that part in a cell, so these are medians over every cell.", "known_error": "These weren't themselves checked against measurements. In 356 oxide cells both constants were a median 2% above those of a method in VASP, whose static constant erred by about 25% against measured oxides. That one was 1.6 to 1.8 times too high for five of nine films with much La or Zr, and only 0.4 to 0.6 of the four highest measured constants, those of Nb₂O₅, SrTa₂O₆, LaLuO₃ and a bismuth borate.", "electronic_dielectric_constant": 4.43, "static_dielectric_constant": 24.1, "mean_born_charges_e": {"Hf": 4.85, "La": 4.29, "O": -2.51, "Ti": 4.5}}, "run_times": ["r²SCAN+rVV10 relaxation, perturbation theory with a field and Allen–Feldman sums in our DFT code, 6 runs (98 to 103 atoms): 658 to 869 s each on 16 vCPUs (AMD EPYC)."]}